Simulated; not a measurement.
{"material": "amorphous Ti₅₇Si₂₉Ta₁₄ oxide", "nominal_atomic_percent": {"O": 67.43, "Si": 9.45, "Ta": 4.56, "Ti": 18.57}, "how_its_cells_were_made": "The learned potential PET-MAD-S 1.6 cooled 6 melts of about 100 atoms (starting temperature 3500 to 4200 K) at 78 to 91 K/ps, with its pressure corrected to DFT's, to 45% of their starting temperature, and then to 300 K in a few ps. VASP, in r²SCAN+rVV10 without spin, then relaxed each glass's atoms and volume at 0 K. Springs kept the hot anions from pairing. So fast a quench leaves more disorder than a real glass has, and the composition may really crystallise or unmix.", "cells": 6, "density": {"method": "The volume that VASP's r²SCAN+rVV10 gave after the learned potential's quench.", "known_error": "It was 4% from the measured density (root mean square) in 45 oxide glasses and dense films.", "g_per_cm3": 3.94}, "thermal_conductivity": {"method": "Calculated by the harmonic theory of Allen and Feldman, in r²SCAN+rVV10 without spin, by our plane-wave PAW DFT code. That relaxed each cell's atoms again at its volume, to 0.003 eV/Å, and found its force constants by perturbation theory, at 500 eV and Γ. They were interpolated to 4×4×4 wavevectors, with the long-ranged forces of the Born charges. A mode's diffusivity sums its couplings to the others by the heat flux, and we gave that sum's delta function a Gaussian's standard deviation of 1.2 to 1.3 meV, which is four spacings of the lower half of the modes. The modes have Bose–Einstein statistics, and the structure is frozen at every temperature. Anharmonicity, the long free paths of sound waves, any electrons' heat and a film's interfaces are left out.", "known_error": "It usually reads low, and it failed its check on films. For about 55 bulk oxide glasses at room temperature, it gave a median 0.8 of the measured value, and 0.65 to 1.1 for eight in ten. About a quarter of those were measured as diffusivities, which we multiplied by our own heat capacities. For 19 oxide and nitride films the median was 0.8 too, but that range was 0.5 to 1.6, and it predicted the changes between one laboratory's films no better than assuming none. In–Zn and In–Ga–Zn oxides read 0.45 to 0.75, and no oxide of Hf or Zr could be checked. Other temperatures are nearly unchecked, and the cold values can be much lower still, as Si₃N₄'s was at 100 K.", "numerical_tests": "In tests on three to fourteen oxide cells each, other k-points, a higher cutoff or HSE06 moved the value at 300 K by under 2%. Twice the atoms moved Al₂O₃'s by 2%, and SiO₂'s by −1 ± 8%. VASP's force constants, with our own sum, agreed within 3% in two cells.", "cautions": ["Some of these results are doubtful; see the notes after them."], "at_300_k_w_per_m_k": 0.895, "its_standard_error_over_the_cells": 0.03, "by_cell_at_300_k_w_per_m_k": {"1": 0.962, "2": 0.824, "3": 0.859, "4": 0.904, "5": 0.849, "6": 0.976}, "thermal_diffusivity_at_300_k_mm2_per_s": 0.407, "by_temperature_w_per_m_k": {"100 K": 0.432, "150 K": 0.607, "200 K": 0.733, "250 K": 0.826, "300 K": 0.895, "400 K": 0.989, "500 K": 1.05, "600 K": 1.08}, "notes_on_the_results": {"cautions": ["In cell 4, some interpolated modes away from Γ are imaginary, and are left out."]}}, "minimum_thermal_conductivity": {"method": "Cahill and Pohl's formula, for comparison, with the speeds of sound from Voigt's averages of VASP's r²SCAN+rVV10 elastic constants. For those a learned potential proposed how the ions follow a strain.", "known_error": "For about 75 oxides and nitrides, the value at 300 K was a median 1.0 times the measured one, and 0.7 to 1.6 for eight in ten. Such cells' Young's moduli average about a fifth under the measured ones, so the speeds are probably a tenth low.", "longitudinal_and_transverse_speeds_km_per_s": [5.14, 2.9], "at_300_k_w_per_m_k": 0.98, "at_high_temperature_w_per_m_k": 1.1}, "thermodynamics": {"method": "Our harmonic sums over the same r²SCAN+rVV10 modes of our DFT code, at constant volume.", "known_error": "They weren't checked against measurements. They leave out anharmonicity, expansion, the glass transition and the configurational entropy.", "heat_capacity_j_per_g_k": {"100 K": 0.212, "150 K": 0.33, "200 K": 0.425, "250 K": 0.5, "300 K": 0.558, "400 K": 0.639, "500 K": 0.69, "600 K": 0.722}, "vibrational_entropy_at_300_k_j_per_k_and_mole_of_atoms": 17.0, "zero_point_energy_mev_per_atom": 83.0}, "vibrations": {"method": "Our sums over the same harmonic r²SCAN+rVV10 modes and Allen–Feldman diffusivities of our DFT code, with the cells pooled. A participation ratio is 1 where all atoms share a mode's energy equally.", "known_error": "They weren't checked against measurements. In four cells of various glasses, VASP's wavenumbers agreed within about 5 cm⁻¹ (root mean square). So small a cell describes the lowest band poorly, and overstates a localised mode's participation ratio.", "columns": ["per cent of the modes", "their mean diffusivity in mm²/s", "per cent of the conductivity at 300 K", "their mean participation ratio at Γ", "per cent of the infrared intensity at Γ, by the Born charges of every cell"], "by_wavenumber_per_cm": {"0 to 100": [6.8, 0.702, 17.0, 0.28, 0.4], "100 to 200": [14.8, 0.524, 26.5, 0.43, 2.6], "200 to 300": [16.2, 0.419, 21.6, 0.44, 7.5], "300 to 400": [14.2, 0.333, 13.5, 0.42, 12.3], "400 to 500": [11.3, 0.269, 7.5, 0.36, 14.0], "500 to 600": [9.3, 0.273, 5.3, 0.3, 14.1], "600 to 700": [7.7, 0.265, 3.5, 0.28, 13.6], "700 to 800": [5.0, 0.304, 2.0, 0.23, 9.6], "800 to 900": [4.9, 0.281, 1.4, 0.19, 10.6], "900 to 1000": [4.6, 0.253, 0.9, 0.16, 7.5], "1000 to 1100": [3.9, 0.237, 0.6, 0.12, 5.9], "1100 to 1200": [1.1, 0.135, 0.1, 0.04, 1.8], "1200 to 1300": [0.1, 0.021, 0.0, 0.02, 0.2]}}, "dielectric_response": {"method": "Perturbation theory in r²SCAN+rVV10 by our DFT code, on a shifted 2×2×2 mesh, with the ions' part from the harmonic modes at Γ. One soft mode can dominate that part in a cell, so these are medians over every cell.", "known_error": "These weren't themselves checked against measurements. In 356 oxide cells both constants were a median 2% above those of a method in VASP, whose static constant erred by about 25% against measured oxides. That one was 1.6 to 1.8 times too high for five of nine films with much La or Zr, and only 0.4 to 0.6 of the four highest measured constants, those of Nb₂O₅, SrTa₂O₆, LaLuO₃ and a bismuth borate.", "electronic_dielectric_constant": 3.94, "static_dielectric_constant": 15.3, "mean_born_charges_e": {"O": -2.27, "Si": 3.9, "Ta": 6.01, "Ti": 4.77}}, "run_times": ["r²SCAN+rVV10 relaxation, perturbation theory with a field and Allen–Feldman sums in our DFT code, 6 runs (98 to 102 atoms): 400 to 635 s each on 16 vCPUs (AMD EPYC)."]}